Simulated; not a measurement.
{"formula": "NaEuPd2Sn4", "space_group": "Amm2", "property": "orbital make-up of the electronic states", "method": {"name": "r²SCAN, with Löwdin's projections of the states", "program": "our DFT code", "known_error": "In our tests on 61 crystals, our DFT code and VASP agreed within 0.05 eV on a centre and 1 point on a share nine times in ten, but another choice of orbitals often changes a share by 10 to 60% of itself, and typically moves a centre by 0.1 eV, or by 0.3 for an early metal's d and 0.7 for a metal's p."}, "notes": ["Our DFT code projects the states on free atoms' orbitals, made orthogonal by Löwdin's method, and our own script averages over energy, so counts and shares are approximate.", "A shell's centre is the mean energy of the middle 80% of its filled states, over all its element's atoms, and its marks are the means around their 10% and 90% points. Its count includes its share of the bonds, so a formally empty shell has one too.", "Energies are from the Fermi level, and states are counted down to −12 eV, or −17 for Eu 5d, Sn 5s and Sn 5p. A shell may have gaps between its marks, so its centre is a mean and needn't be a level. Weight in a distant band can pull a mark far out, and the centre too.", "Densities of states are of both spins, and are converged to about 5%, except beside narrow peaks and in dips. Those at the Fermi level are averaged over about 0.1 eV, so beside a steep edge they take in its tail.", "The rest of the states lies in shells that aren't named, such as most elements' outer s, or in no orbital, as between the atoms. Most metals' empty p shells aren't projected on, so their neighbours' counts and shares take in part of that weight.", "The d shell of Eu is wide enough to take in part of the neighbours' states, so its weight in the filled states and at the Fermi level can be too high.", "These states are calculated without spin–orbit coupling, which would split Eu 4f and Sn 5p.", "The remaining notes are on the crystal's structure and ground state.", "r²SCAN puts Eu's filled 4f levels too high, which narrows the gap of a compound of divalent Eu or closes it, and its volume can be 5% too small.", "r²SCAN can choose the wrong magnetic order in a metal."], "caution": "The crystal's structure or ground state is in some doubt; see the notes after the results.", "structure": {"cell": {"a": 7.434, "b": 4.473, "c": 11.232}, "sites": [["Na", "2a", 0, 0, 0], ["Eu", "2b", 0.5, 0, 0.131], ["Pd", "2a", 0, 0, 0.2704], ["Pd", "2b", 0.5, 0, 0.8569], ["Sn", "4c", 0.2007, 0, 0.7109], ["Sn", "4c", 0.2945, 0, 0.4225]], "relaxed_in": "r²SCAN", "starting_structure": "a calculated one from the Open Quantum Materials Database"}, "values": {"filled_shells": {"Eu 5d": {"electrons_per_atom": 1.8, "centre_eV": -3.25, "lower_mark_eV": -8.2, "upper_mark_eV": -0.4}, "Eu 4f": {"electrons_per_atom": 6.9, "centre_eV": -0.37, "lower_mark_eV": -0.5, "upper_mark_eV": -0.3}, "Pd 4d": {"electrons_per_atom": 9.3, "centre_eV": -3.43, "lower_mark_eV": -4.7, "upper_mark_eV": -2.1}, "Sn 5s": {"electrons_per_atom": 1.4, "centre_eV": -7.36, "lower_mark_eV": -9.6, "upper_mark_eV": -2.1}, "Sn 5p": {"electrons_per_atom": 2.6, "centre_eV": -2.91, "lower_mark_eV": -6.4, "upper_mark_eV": -0.7}}, "states_at_the_fermi_level_per_eV_per_atom": 0.43, "mean_states_per_eV_per_atom_in_ranges_from_the_fermi_level": {"−1.5 to 0 eV": 0.99, "−0.3 to 0 eV": 0.78, "0 to 0.3 eV": 0.35, "0 to 1.5 eV": 0.33}, "shares_at_the_fermi_level_percent": {"Sn 5p": 42, "Eu 4f": 18, "Eu 5d": 13, "Pd 4d": 11, "Sn 5s": 10, "the rest": 6}, "states_at_the_fermi_level_per_eV_per_atom_of_its_element": {"Eu 5d": 0.46, "Eu 4f": 0.62, "Pd 4d": 0.19, "Sn 5s": 0.083, "Sn 5p": 0.36}}, "ground_state": {"method": "r²SCAN", "program": "our DFT code", "energy_above_hull_meV_per_atom": 0, "magnetic_order": "ferromagnetic", "kind_of_order_is_decided_in_this_method": false}, "notes_on_the_results": {"notes": ["Within 1.5 eV of the Fermi level the density of states, per eV and atom and averaged over about 0.1 eV, is highest (3.81) at −0.35 eV. It stays above half of that from −0.47 to −0.28 eV. Within 1.5 eV of the Fermi level it is lowest (0.28) at +0.95 eV.", "The remaining notes are on the crystal's structure and ground state.", "The magnetic order is undecided, since the lowest states are too close to rank with confidence.", "Spin–orbit coupling takes the ground state's density of states at the Fermi level from 0.43 to 0.56 per eV per atom."]}, "run_times": {"this_property": ["Our DFT code, r²SCAN single point with density of states (8 atoms, 405 k-points, 2,304-point k-mesh for the density of states, spin-polarised): 1.8 min on 16 vCPUs (AMD EPYC)."]}}